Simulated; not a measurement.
{"property": "migration barrier of a dopant or an impurity", "host": "Mo", "host_structure": "bcc", "guest": "Ag", "defect": "Ag on a site of Mo, paired with a vacancy of Mo", "definition": "The highest point of the lowest path that was found on which the guest can travel without end in at least one direction, counted from the defect's lowest form (a form is a relaxed local minimum). As for diffusion in equilibrium, the path needn't pass through that form, though a guest that starts there has to get out of it first. Only paths on which the vacancy stays within 4.5 Å of the guest's site count, so the path has any way that the vacancy needs round the guest as well as their exchange. It leaves out the energy to form the vacancy.", "method": "Plane-wave PAW DFT in our DFT code, on the host's r²SCAN lattice, with the supercell fixed and all atoms free. Forms were relaxed from many starts and joined by climbing-image elastic bands, in r²SCAN at 420 eV, in 128 sites with 2×2×2 k-points. In all it took 11 relaxations and 11 bands in r²SCAN. r²SCAN's barrier is from single points on the deciding structures, at 520 eV with 4×4×4 k-points. It has no spin polarisation. There is no zero-point, thermal, spin–orbit or added dispersion term.", "known_errors": "r²SCAN missed 10 measured activation energies of solutes in Cu and Al by 0.23 eV on average (at worst 0.56 too low). No other host was checked. The search can miss a lower form or path. A second one, with other random starts and twice the effort, moved 3 of 97 barriers by over 0.1 eV. VASP, on the same structures, came within 0.02 eV of 18 r²SCAN barriers of closed-shell defects in hosts with a gap, on average, and 0.11 at worst.", "migration_barrier_eV": {"r2SCAN": 1.48}, "r2SCAN_barrier_is_for_travel": "in all three dimensions", "highest_hop_in_which_the_guest_moves": {"top_over_the_lowest_form_eV": {"r2SCAN": 0.64}, "top_over_its_own_lower_end_in_r2SCAN_as_relaxed_eV": 0.6}, "diffusion_by_thermal_vacancies": {"about": "The activation energy is the formation energy, less the binding (positive if they attract), plus the migration barrier, all in r²SCAN.", "r2SCAN_vacancy_formation_eV": 3.07, "r2SCAN_binding_of_the_lowest_pair_eV": 0.51, "r2SCAN_activation_energy_eV": 4.03}, "directions": {"about": "These are r²SCAN's as relaxed, and those by extent count from form A. Directions and planes are in the conventional cell, and stand for their equivalents, which together may span more dimensions than one path does. All but the lowest had a lighter search, and so are upper bounds.", "r2SCAN_barriers_by_extent_of_travel_eV": {"in all three dimensions": 1.39}}, "path": {"about": "Structures and energies here are r²SCAN's as relaxed, before the final single points, and energies count from form A. A letter stands for all of a form's copies by symmetry, and a hop may be taken either way. Up to five of the lowest forms are listed, with those on the path. Other atoms than those named may lie well off their sites.", "forms": {"A": {"r2SCAN_energy_eV": 0.0, "is": "Ag on a site of Mo, with a site of Mo empty 2.7 Å from its own. Nearest to the guest are 10 Mo at 2.73 to 2.99 Å and 3 Mo at 3.27 Å."}, "B": {"r2SCAN_energy_eV": 0.47, "is": "Ag on a site of Mo, with a site of Mo empty 4.5 Å from its own. Nearest to the guest are 8 Mo at 2.79 to 2.80 Å and 6 Mo at 3.10 to 3.13 Å."}, "C": {"r2SCAN_energy_eV": 0.53, "is": "Ag on a site of Mo, with a site of Mo empty 3.1 Å from its own. Nearest to the guest are 8 Mo at 2.77 to 2.81 Å and 5 Mo at 3.11 to 3.18 Å."}}, "hops": [{"hop": 1, "between": ["A", "B"], "largest_moves": "Mo by 2.7 Å", "r2SCAN_energies_along_it_eV": [0.0, 0.56, 1.3, 1.39, 1.39, 1.23, 0.82, 0.47], "is_the_highest": true}, {"hop": 2, "between": ["A", "A"], "largest_moves": "Ag by 2.2 Å", "r2SCAN_energies_along_it_eV": [0.0, 0.13, 0.46, 0.6, 0.46, 0.13, 0.0]}], "a_sequence_of_hops_that_repeats": [1, 1, 2], "at_the_highest_saddle": "Nearest to the guest are 11 Mo at 2.73 to 3.01 Å and 3 Mo at 3.27 to 3.28 Å."}, "r2SCAN_as_relaxed_by_sites_in_the_supercell_eV": {"128": 1.39}, "structures": {"about": "The cells are the host's r²SCAN ones. The atoms are those within 4.5 Å of the guest, in Å from it, as r²SCAN relaxed them. The saddle needn't lie beside the lowest form.", "space_group": "Im-3m (229)", "conventional_cell_ang": [[3.151, 0.0, 0.0], [0.0, 3.151, 0.0], [0.0, 0.0, 3.151]], "supercell_ang": [[0.0, 12.605, 0.0], [12.605, 0.0, 0.0], [0.0, 0.0, -12.605]], "lowest_form": ["Ag 0.00 0.00 0.00", "Mo -1.77 1.47 -1.48", "Mo 1.48 1.47 1.77", "Mo 1.48 -1.77 -1.48", "Mo -1.73 1.45 1.73", "Mo 1.45 -1.73 1.73", "Mo -1.73 -1.73 -1.45", "Mo 2.97 -0.13 0.13", "Mo -0.13 -0.13 -2.97", "Mo -0.13 2.97 0.13", "Mo -1.73 -1.73 1.73", "Mo -0.14 -0.14 3.26", "Mo -0.14 -3.26 0.14", "Mo -3.26 -0.14 0.14", "Mo 3.00 -0.14 -3.00", "Mo 3.00 3.00 0.14", "Mo -0.14 3.00 -3.00", "Mo 3.01 -3.31 0.14", "Mo 3.01 -0.14 3.31", "Mo -0.14 -3.31 -3.01", "Mo -0.14 3.01 3.31", "Mo -3.31 -0.14 -3.01", "Mo -3.31 3.01 0.14"], "highest_saddle": ["Ag 0.00 0.00 0.00", "Mo 1.45 1.45 1.80", "Mo -1.78 1.47 -1.47", "Mo 1.47 -1.78 -1.47", "Mo -1.74 -1.74 -1.44", "Mo -1.77 1.43 1.75", "Mo 1.43 -1.77 1.75", "Mo -0.14 -0.14 -2.96", "Mo -1.73 -1.73 1.72", "Mo 2.05 2.05 -0.80", "Mo -0.22 3.00 0.17", "Mo 3.00 -0.22 0.17", "Mo -0.16 -0.16 3.26", "Mo -3.28 -0.15 0.14", "Mo -0.15 -3.28 0.14", "Mo -0.14 2.99 -2.98", "Mo 2.99 -0.14 -2.98", "Mo -0.16 3.00 3.31", "Mo 3.00 -0.16 3.31", "Mo -3.31 -0.15 -3.01", "Mo -0.15 -3.31 -3.01", "Mo -3.35 3.00 0.14", "Mo 3.00 -3.35 0.14"]}, "warnings_in_any_run_including_those_set_aside": {"cutoff_below_recommended": "The cutoff of 420 eV is below the recommended 500 eV."}, "run_times": ["a stretch of the search, which is many r²SCAN relaxations and elastic bands, in our DFT code, 2 runs (127 atoms): 1,637 to 6,390 s each on 32 vCPUs (AMD EPYC).", "r²SCAN single point, at the higher cutoff and on the finer mesh, in our DFT code, 3 runs (127 atoms): 199 to 344 s each on 16 vCPUs (AMD EPYC).", "r²SCAN single point, at the higher cutoff and on the finer mesh, in our DFT code, 3 runs (127 atoms): 490 to 562 s each on 32 vCPUs (AMD EPYC, Intel Xeon).", "r²SCAN relaxation and single point of a cell without the pair, in our DFT code, 3 runs (127 to 128 atoms): 394 to 487 s each on 16 vCPUs (AMD EPYC).", "r²SCAN relaxation and single point of a cell without the pair, in our DFT code, 3 runs (127 to 128 atoms): 518 to 641 s each on 32 vCPUs (AMD EPYC)."]}